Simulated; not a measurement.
{"subject": "Diffusion of As along the Σ5 (210)[001] symmetric tilt boundary of Ir (fcc)", "series": ["Solutes and the host's own atoms diffusing along the Σ5 (210)[001] symmetric tilt boundary of Ir (fcc), in which the moving element changes", "Diffusion of As along grain boundaries of Ir (fcc), in which the boundary changes", "Diffusion of As along the Σ5 (210)[001] symmetric tilt boundary of metals, in which the host changes"], "method": "Plane-wave PAW r²SCAN, at a cutoff of 570 eV, with no spin–orbit coupling, zero-point energy, tunnelling or entropy. The periodic cell has 150 sites and one defect, 8.6 Å from its images. Its size is fixed, as are the atoms at its second boundary, 13.3 Å away. The perfect crystal's cell has 108 sites, and meshes that are about as dense. A learned potential proposed the defect's forms and the hops between them, some of several atoms at once, within about 4.5 Å of the boundary. An optimiser of ours then relaxed on r²SCAN's forces the forms that might be lowest, and the forms and saddles of the lowest routes, aiming at 0.03 eV/Å, on 5 k-points and with a Gaussian smearing of 0.25 eV. Those runs had no spin. It passed by those of the host's hops that the potential, corrected by the case's DFT results, put about 0.3 eV or more under their route's top. Hops in which atoms pass from site to site in a ring round the cell were left out. Each relaxed hop was traced from end to end, in steps that move no atom by more than about 1 Å, so a short one may have no points but its ends and its top. No frequencies were calculated. Each energy is a single point on 25 k-points, with a search for lower electronic states, extrapolated from a smearing of 0.15 eV. There the program solves a few k-points and interpolates to the rest, and the search's trials take a coarser mesh. The other methods are such single points on r²SCAN's deciding structures, on 25 k-points, scaled to their own volume of Ir: PBEsol (330 eV, lengths × 0.9959) and RPBE (330 eV, lengths × 1.011). Lengths, charges and moments are r²SCAN's. A route is a chain of hops that carries As on without end, at least partly along the named direction, and its migration barrier is its highest point over that defect's lowest form. A guest and its vacancy or extra atom travel together, within about half the cell's width, so routes on which they part are left out. Each activation energy counts from the lowest state in its own cell, so where the boundary binds the mover it can have a higher one than the crystal and still carry more. An activation energy adds the cost of forming that defect from the lowest state of As in the same cell, with the host's atoms taken from or given to the perfect crystal.", "known_errors": "In random cases without a gap, a second search, twice as hard and on another potential, changed the easiest direction's value by 0.03 eV on average (2% of the mean value), and by over 0.1 eV in 4 of 32, and the other direction's by 0.02 eV on average (1% of the mean value), and by over 0.1 eV in 3 of 32. In tests, mostly of metals' grain boundaries, a new search in a cell of about twice the area changed the easiest direction's value by 0.15 eV on average (8% of the mean value), and by over 0.1 eV in 7 of 12, and the other direction's by 0.13 eV on average (6% of the mean value), and by over 0.1 eV in 3 of 11. One ordered boundary or interface at 0 K isn't a real one, which is more disordered and has many routes.", "lab_check": "This sort missed its lab check, of activation energies in metals. Differences between guests in one metal were off by 0.41 eV, or 148% of their measured size. Differences between metals' self-diffusion were off by 0.50 eV, or 54% of their measured size. Most guests' measurements are of the triple product, which includes segregation, and were compared with the route's top over the guest in the perfect crystal. The median of three of our higher-energy boundaries stood for a polycrystal. Each was taken in its easiest direction, though a real polycrystal needs the harder ones too.", "clean_boundary": {"method": "r²SCAN", "crystal": "fcc", "sigma": 5, "disorientation_deg": 36.87, "energy_J_m2": 1.634, "excess_volume_A": 0.4, "work_of_separation_J_m2": 5.07, "roomiest_hole_radius_A": 2.25, "roomiest_hole_radius_in_the_bulk_A": 1.92, "repeat_in_coincidence_cells": 1, "found_by": "A search of 5,099 trials on interatomic potentials, ranked by the learned PET-MAD, varied the grains' slide, the boundary's number of atoms and its repeat, at the crystal's composition. r²SCAN relaxed the lowest candidates, and this is the lowest of those that ended soundly, or the simplest that ties with it."}, "in_the_perfect_crystal": [{"defect": "As on a site", "searched": {"PET-MAD": {"starts": 5, "forms": 1}, "r²SCAN": {"forms": 1}}, "forms": [{"form": "A", "As": {"neighbours_A": {"Ir": [2.73, 2.73, 2.73, 2.73, 2.73, 2.73, 2.73, 2.74, 2.74, 2.74, 2.74, 2.74]}, "next_atom_beyond_those_A": 3.83, "Voronoi_volume_A3": 14.5, "from_the_nearest_Ir_site_A": 0.01, "Bader_charge_e": 0.35}, "over_the_lowest_form_eV": {"r²SCAN": 0.0}}], "lowest_form_over_the_lowest_state_of_As_here_eV": {"r²SCAN": 0.0, "PBEsol": 0.0, "RPBE": 0.0}}, {"defect": "As in place of Ir, with one Ir vacancy", "searched": {"PET-MAD": {"starts": 20, "forms": 4, "paths": 8}, "r²SCAN": {"forms": 1, "paths": 2}}, "forms": [{"form": "A", "As": {"neighbours_A": {"Ir": [2.5, 2.5, 2.5, 2.5]}, "next_atom_beyond_those_A": 2.78, "Voronoi_volume_A3": 16.5, "from_the_nearest_Ir_site_A": 0.54, "Bader_charge_e": 0.37}, "emptiest_Ir_site_before_it_was_emptied": {"neighbours_A": {"Ir": [2.72, 2.72, 2.72, 2.72, 2.72, 2.72, 2.72, 2.72, 2.72, 2.72, 2.72, 2.72]}, "next_atom_beyond_those_A": 3.84, "Voronoi_volume_A3": 14.2}, "nearest_atom_to_that_site_now_A": 2.18, "As_to_that_A": 2.18, "over_the_lowest_form_eV": {"r²SCAN": 0.0}}], "lowest_form_over_the_lowest_state_of_As_here_eV": {"r²SCAN": 1.03, "PBEsol": 1.32, "RPBE": 1.01}, "main_hops": [{"hop": 1, "between_forms": ["A", "A"], "atoms_that_move_A": [["As", 1.64]], "As_at_the_top": {"neighbours_A": {"Ir": [2.39, 2.39, 2.39, 2.39]}, "next_atom_beyond_those_A": 2.93, "Voronoi_volume_A3": 17.3, "Bader_charge_e": 0.47}, "top_over_its_two_ends_eV": {"r²SCAN": [0.01, 0.01]}, "top_over_the_lowest_form_eV": {"r²SCAN": 0.01}}, {"hop": 2, "between_forms": ["A", "A"], "atoms_that_move_A": [["Ir", 2.71]], "Ir_at_the_top": {"neighbours_A": {"As": [2.32], "Ir": [2.51, 2.52, 2.7, 2.71, 2.72]}, "next_atom_beyond_those_A": 3.32, "Voronoi_volume_A3": 17.9, "Bader_charge_e": -0.0}, "top_over_its_two_ends_eV": {"r²SCAN": [1.95, 1.95]}, "top_over_the_lowest_form_eV": {"r²SCAN": 1.95}}], "lowest_route_in_any_direction": {"hops_in_a_repeat": 4, "repeat_A": 2.72, "highest_hop": 2, "migration_barrier_eV": {"r²SCAN": 1.95, "PBEsol": 2.11, "RPBE": 1.87}}}, {"defect": "As as an interstitial, or on a site beside an interstitial Ir atom", "not_calculated": "The learned potential put this defect's forms, and any routes that it found, over 1 eV above another's."}], "at_the_boundary": [{"defect": "As on a site", "searched": {"PET-MAD": {"starts": 26, "forms": 10}, "r²SCAN": {"forms": 2}}, "forms": [{"form": "A", "As": {"height_A": 1.32, "neighbours_A": {"Ir": [2.36, 2.53, 2.57, 2.57, 2.61, 2.62, 2.78, 2.78, 3.1, 3.1]}, "next_atom_beyond_those_A": 3.65, "Voronoi_volume_A3": 14.9, "from_the_nearest_Ir_site_A": 0.17, "Bader_charge_e": 0.34}, "over_the_lowest_form_eV": {"r²SCAN": 0.0}}, {"form": "B", "As": {"height_A": 1.26, "neighbours_A": {"Ir": [2.36, 2.53, 2.56, 2.56, 2.62, 2.62, 2.76, 2.83, 3.07, 3.07]}, "next_atom_beyond_those_A": 3.63, "Voronoi_volume_A3": 14.9, "from_the_nearest_Ir_site_A": 0.17, "Bader_charge_e": 0.34}, "over_the_lowest_form_eV": {"r²SCAN": 0.02}}], "lowest_form_over_the_lowest_state_of_As_here_eV": {"r²SCAN": 0.0, "PBEsol": 0.0, "RPBE": 0.0}}, {"defect": "As in place of Ir, with one Ir vacancy", "searched": {"PET-MAD": {"starts": 224, "forms": 220, "paths": 1198}, "r²SCAN": {"forms": 19, "paths": 13, "further_tops_looked_at": 25}}, "forms": [{"form": "A", "As": {"height_A": 1.37, "neighbours_A": {"Ir": [2.42, 2.44, 2.46, 2.51, 2.6]}, "next_atom_beyond_those_A": 2.95, "Voronoi_volume_A3": 17.1, "from_the_nearest_Ir_site_A": 0.69, "Bader_charge_e": 0.35}, "emptiest_Ir_site_before_it_was_emptied": {"height_A": 2.81, "neighbours_A": {"Ir": [2.62, 2.62, 2.71, 2.71, 2.71, 2.72, 2.73, 2.74, 2.74, 2.74, 2.74, 2.94]}, "next_atom_beyond_those_A": 3.82, "Voronoi_volume_A3": 14.3}, "nearest_atom_to_that_site_now_A": 2.02, "As_to_that_A": 2.02, "over_the_lowest_form_eV": {"r²SCAN": 0.0}}, {"form": "B", "As": {"height_A": 0.13, "neighbours_A": {"Ir": [2.46, 2.46, 2.53]}, "next_atom_beyond_those_A": 2.91, "Voronoi_volume_A3": 19.4, "from_the_nearest_Ir_site_A": 1.13, "Bader_charge_e": 0.41}, "emptiest_Ir_site_before_it_was_emptied": {"height_A": 1.17, "neighbours_A": {"Ir": [2.41, 2.62, 2.62, 2.62, 2.64, 2.69, 2.69, 2.83, 2.85, 2.85]}, "next_atom_beyond_those_A": 3.68, "Voronoi_volume_A3": 14.9}, "nearest_atom_to_that_site_now_A": 1.33, "As_to_that_A": 1.33, "over_the_lowest_form_eV": {"r²SCAN": 0.4}}, {"form": "C", "As": {"height_A": 1.29, "neighbours_A": {"Ir": [2.39, 2.45, 2.45, 2.51, 2.6]}, "next_atom_beyond_those_A": 2.98, "Voronoi_volume_A3": 17.9, "from_the_nearest_Ir_site_A": 0.66, "Bader_charge_e": 0.37}, "emptiest_Ir_site_before_it_was_emptied": {"height_A": 1.9, "neighbours_A": {"Ir": [2.63, 2.69, 2.69, 2.73, 2.74, 2.74, 2.75, 2.77, 2.77, 2.8, 2.8]}, "next_atom_beyond_those_A": 3.74, "Voronoi_volume_A3": 15.5}, "nearest_atom_to_that_site_now_A": 2.09, "As_to_that_A": 2.09, "over_the_lowest_form_eV": {"r²SCAN": 0.42}}, {"form": "D", "As": {"height_A": 1.3, "neighbours_A": {"Ir": [2.36, 2.51, 2.55, 2.58, 2.58, 2.59, 2.71, 2.86, 3.1, 3.12]}, "next_atom_beyond_those_A": 3.6, "Voronoi_volume_A3": 14.8, "from_the_nearest_Ir_site_A": 0.23, "Bader_charge_e": 0.36}, "emptiest_Ir_site_before_it_was_emptied": {"height_A": 1.17, "neighbours_A": {"Ir": [2.41, 2.62, 2.62, 2.62, 2.64, 2.69, 2.69, 2.83, 2.85, 2.85]}, "next_atom_beyond_those_A": 3.68, "Voronoi_volume_A3": 14.9}, "nearest_atom_to_that_site_now_A": 2.19, "As_to_that_A": 4.58, "over_the_lowest_form_eV": {"r²SCAN": 0.51}}, {"form": "E", "As": {"height_A": 0.65, "neighbours_A": {"Ir": [2.45, 2.47, 2.48, 2.5, 2.59, 2.59]}, "next_atom_beyond_those_A": 3.12, "Voronoi_volume_A3": 16.2, "from_the_nearest_Ir_site_A": 1.27, "Bader_charge_e": 0.34}, "emptiest_Ir_site_before_it_was_emptied": {"height_A": 1.17, "neighbours_A": {"Ir": [2.41, 2.62, 2.62, 2.62, 2.64, 2.69, 2.69, 2.83, 2.85, 2.85]}, "next_atom_beyond_those_A": 3.68, "Voronoi_volume_A3": 14.9}, "nearest_atom_to_that_site_now_A": 2.24, "As_to_that_A": 3.05, "over_the_lowest_form_eV": {"r²SCAN": 0.88}}, {"form": "F", "As": {"height_A": 1.25, "neighbours_A": {"Ir": [2.35, 2.52, 2.53, 2.54, 2.64, 2.66, 2.66]}, "next_atom_beyond_those_A": 3.0, "Voronoi_volume_A3": 15.1, "from_the_nearest_Ir_site_A": 0.36, "Bader_charge_e": 0.35}, "emptiest_Ir_site_before_it_was_emptied": {"height_A": 1.84, "neighbours_A": {"Ir": [2.62, 2.69, 2.69, 2.74, 2.74, 2.74, 2.75, 2.77, 2.77, 2.8, 2.8]}, "next_atom_beyond_those_A": 3.74, "Voronoi_volume_A3": 15.5}, "nearest_atom_to_that_site_now_A": 2.47, "As_to_that_A": 3.89, "over_the_lowest_form_eV": {"r²SCAN": 0.97}}, {"form": "G", "As": {"height_A": 0.76, "neighbours_A": {"Ir": [2.46, 2.49, 2.53, 2.53, 2.57, 2.57]}, "next_atom_beyond_those_A": 3.23, "Voronoi_volume_A3": 16.2, "from_the_nearest_Ir_site_A": 1.15, "Bader_charge_e": 0.36}, "emptiest_Ir_site_before_it_was_emptied": {"height_A": 1.84, "neighbours_A": {"Ir": [2.62, 2.69, 2.69, 2.74, 2.74, 2.74, 2.75, 2.77, 2.77, 2.8, 2.8]}, "next_atom_beyond_those_A": 3.74, "Voronoi_volume_A3": 15.5}, "nearest_atom_to_that_site_now_A": 2.61, "As_to_that_A": 4.65, "over_the_lowest_form_eV": {"r²SCAN": 1.65}}], "lowest_form_over_the_lowest_state_of_As_here_eV": {"r²SCAN": 0.8, "PBEsol": 1.05, "RPBE": 0.78}, "main_hops": [{"hop": 1, "between_forms": ["B", "F"], "atoms_that_move_A": [["Ir", 2.8], ["As", 1.27]], "As_at_the_top": {"height_A": 0.89, "neighbours_A": {"Ir": [2.31, 2.42, 2.48, 2.53, 2.55]}, "next_atom_beyond_those_A": 3.06, "Voronoi_volume_A3": 16.0, "Bader_charge_e": 0.41}, "top_over_its_two_ends_eV": {"r²SCAN": [1.23, 0.66]}, "top_over_the_lowest_form_eV": {"r²SCAN": 1.63}}, {"hop": 2, "between_forms": ["D", "F"], "atoms_that_move_A": [["Ir", 2.72]], "Ir_at_the_top": {"height_A": 1.13, "neighbours_A": {"Ir": [2.45, 2.54, 2.58, 2.59, 2.81, 2.84]}, "next_atom_beyond_those_A": 3.19, "Voronoi_volume_A3": 18.6, "Bader_charge_e": 0.04}, "top_over_its_two_ends_eV": {"r²SCAN": [1.29, 0.82]}, "top_over_the_lowest_form_eV": {"r²SCAN": 1.8}}, {"hop": 3, "between_forms": ["C", "E"], "atoms_that_move_A": [["Ir", 2.05], ["As", 1.95]], "As_at_the_top": {"height_A": 0.75, "neighbours_A": {"Ir": [2.52, 2.53, 2.54, 2.54, 2.56, 2.65]}, "next_atom_beyond_those_A": 3.06, "Voronoi_volume_A3": 16.6, "Bader_charge_e": 0.32}, "top_over_its_two_ends_eV": {"r²SCAN": [1.54, 1.07]}, "top_over_the_lowest_form_eV": {"r²SCAN": 1.96}}, {"hop": 4, "between_forms": ["G", "E"], "atoms_that_move_A": [["Ir", 2.76]], "Ir_at_the_top": {"height_A": 1.09, "neighbours_A": {"Ir": [2.48, 2.52, 2.58, 2.62, 2.8, 2.93, 3.05]}, "next_atom_beyond_those_A": 3.19, "Voronoi_volume_A3": 18.5, "Bader_charge_e": 0.04}, "top_over_its_two_ends_eV": {"r²SCAN": [0.58, 1.34]}, "top_over_the_lowest_form_eV": {"r²SCAN": 2.22}}], "lowest_route_along_[001]": {"hops_in_a_repeat": 8, "repeat_A": {"[001]": 3.85, "[1-20]": 0.0}, "highest_hop": 2, "migration_barrier_eV": {"r²SCAN": 1.8, "PBEsol": 1.73, "RPBE": 1.6}}, "lowest_route_along_[1-20]": {"hops_in_a_repeat": 11, "repeat_A": {"[001]": 1.92, "[1-20]": 4.3}, "highest_hop": 4, "migration_barrier_eV": {"r²SCAN": 2.22, "PBEsol": 2.21, "RPBE": 1.97}}}, {"defect": "As as an interstitial, or on a site beside an interstitial Ir atom", "searched": {"PET-MAD": {"starts": 150, "forms": 40, "paths": 960}, "r²SCAN": {"forms": 8, "paths": 10, "further_tops_looked_at": 17}}, "forms": [{"form": "A", "As": {"height_A": 0.04, "neighbours_A": {"Ir": [2.31, 2.32, 2.48, 2.48, 2.48, 2.49, 2.49]}, "next_atom_beyond_those_A": 2.87, "Voronoi_volume_A3": 12.5, "from_the_nearest_Ir_site_A": 2.16, "Bader_charge_e": 0.36}, "over_the_lowest_form_eV": {"r²SCAN": 0.0}}, {"form": "B", "As": {"height_A": 0.03, "neighbours_A": {"Ir": [2.29, 2.29, 2.37, 2.37, 2.42, 2.43]}, "next_atom_beyond_those_A": 3.34, "Voronoi_volume_A3": 13.5, "from_the_nearest_Ir_site_A": 1.92, "Bader_charge_e": 0.51}, "over_the_lowest_form_eV": {"r²SCAN": 0.32}}, {"form": "C", "As": {"height_A": 1.07, "neighbours_A": {"Ir": [2.41, 2.41, 2.41, 2.5, 2.53, 2.62, 2.88]}, "next_atom_beyond_those_A": 3.04, "Voronoi_volume_A3": 14.6, "from_the_nearest_Ir_site_A": 0.49, "Bader_charge_e": 0.37}, "Ir_atom_farthest_off_a_site": {"height_A": 0.24, "neighbours_A": {"Ir": [2.37, 2.53, 2.55, 2.59, 2.59, 2.68, 2.78, 2.85, 2.96], "As": [2.41]}, "next_atom_beyond_those_A": 3.42, "Voronoi_volume_A3": 13.5, "from_the_nearest_Ir_site_A": 2.01}, "As_to_that_A": 2.41, "host_atoms_well_off_their_sites": 1, "over_the_lowest_form_eV": {"r²SCAN": 0.62}}, {"form": "D", "As": {"height_A": 0.03, "neighbours_A": {"Ir": [2.29, 2.37, 2.37, 2.42, 2.42]}, "next_atom_beyond_those_A": 3.15, "Voronoi_volume_A3": 15.3, "from_the_nearest_Ir_site_A": 1.03, "Bader_charge_e": 0.47}, "Ir_atom_farthest_off_a_site": {"height_A": 0.03, "neighbours_A": {"As": [2.29], "Ir": [2.48, 2.48, 2.53, 2.53, 2.74, 2.75, 2.78, 2.79]}, "next_atom_beyond_those_A": 3.49, "Voronoi_volume_A3": 14.2, "from_the_nearest_Ir_site_A": 1.43}, "As_to_that_A": 2.29, "host_atoms_well_off_their_sites": 1, "over_the_lowest_form_eV": {"r²SCAN": 0.69}}, {"form": "E", "As": {"height_A": 0.13, "neighbours_A": {"Ir": [2.29, 2.37, 2.38, 2.4, 2.42, 2.47]}, "next_atom_beyond_those_A": 3.31, "Voronoi_volume_A3": 14.8, "from_the_nearest_Ir_site_A": 1.82, "Bader_charge_e": 0.49}, "Ir_atom_farthest_off_a_site": {"height_A": 0.28, "neighbours_A": {"Ir": [2.38, 2.47, 2.58, 2.63, 2.64, 2.72, 2.8, 2.81], "As": [2.47]}, "next_atom_beyond_those_A": 3.19, "Voronoi_volume_A3": 14.8, "from_the_nearest_Ir_site_A": 1.87}, "As_to_that_A": 2.47, "host_atoms_well_off_their_sites": 1, "over_the_lowest_form_eV": {"r²SCAN": 1.35}}], "lowest_form_over_the_lowest_state_of_As_here_eV": {"r²SCAN": 1.12, "PBEsol": 1.12, "RPBE": 1.02}, "main_hops": [{"hop": 1, "between_forms": ["A", "D"], "atoms_that_move_A": [["As", 2.89], ["Ir", 1.32]], "As_at_the_top": {"height_A": 0.1, "neighbours_A": {"Ir": [2.3, 2.38, 2.39]}, "next_atom_beyond_those_A": 2.64, "Voronoi_volume_A3": 15.5, "Bader_charge_e": 0.37}, "top_over_its_two_ends_eV": {"r²SCAN": [0.96, 0.27]}, "top_over_the_lowest_form_eV": {"r²SCAN": 0.96}}, {"hop": 2, "between_forms": ["C", "E"], "atoms_that_move_A": [["As", 1.83]], "As_at_the_top": {"height_A": 0.48, "neighbours_A": {"Ir": [2.28, 2.33, 2.35, 2.4, 2.56, 2.79, 2.81]}, "next_atom_beyond_those_A": 3.13, "Voronoi_volume_A3": 14.9, "Bader_charge_e": 0.44}, "top_over_its_two_ends_eV": {"r²SCAN": [0.9, 0.18]}, "top_over_the_lowest_form_eV": {"r²SCAN": 1.52}}, {"hop": 3, "between_forms": ["B", "E"], "atoms_that_move_A": [["Ir", 1.85]], "Ir_at_the_top": {"height_A": 0.73, "neighbours_A": {"Ir": [2.38, 2.42, 2.64, 2.69, 2.71], "As": [2.44]}, "next_atom_beyond_those_A": 3.0, "Voronoi_volume_A3": 16.0, "Bader_charge_e": -0.04}, "top_over_its_two_ends_eV": {"r²SCAN": [1.7, 0.67]}, "top_over_the_lowest_form_eV": {"r²SCAN": 2.02}}], "lowest_route_along_[001]": {"hops_in_a_repeat": 2, "repeat_A": {"[001]": 3.84, "[1-20]": 0.0}, "highest_hop": 1, "migration_barrier_eV": {"r²SCAN": 0.96, "PBEsol": 1.01, "RPBE": 0.87}}, "lowest_route_along_[1-20]": {"hops_in_a_repeat": 4, "repeat_A": {"[001]": 1.92, "[1-20]": 4.3}, "highest_hop": 3, "migration_barrier_eV": {"r²SCAN": 2.02, "PBEsol": 2.27, "RPBE": 1.85}}}], "result": {"in the perfect crystal": {"carried_in_r²SCAN_by": "As in place of Ir, with one Ir vacancy", "activation_energy_eV": {"r²SCAN": 2.98, "PBEsol": 3.43, "RPBE": 2.88}}, "along [001]": {"carried_in_r²SCAN_by": "As as an interstitial, or on a site beside an interstitial Ir atom", "activation_energy_eV": {"r²SCAN": 2.09, "PBEsol": 2.13, "RPBE": 1.89}}, "along [1-20]": {"carried_in_r²SCAN_by": "As in place of Ir, with one Ir vacancy", "activation_energy_eV": {"r²SCAN": 3.02, "PBEsol": 3.26, "RPBE": 2.75}}, "segregation_energy_eV_negative_if_bound": {"r²SCAN": -1.77, "PBEsol": -1.71, "RPBE": -1.57}, "easiest_top_over_the_lowest_state_in_the_perfect_crystal_eV": {"r²SCAN": 0.32, "PBEsol": 0.42, "RPBE": 0.33}, "easiest_direction_less_the_perfect_crystal_eV": {"r²SCAN": -0.9, "PBEsol": -1.3, "RPBE": -0.99}, "agreement": "The methods agree on the sign. In r²SCAN, PBEsol and RPBE the activation energy is lower along the boundary. They span 0.40 eV, or 31% of the largest.", "with_the_segregation_energy_counted": {"about": "That difference plus the segregation energy is the change in the activation energy of the flux of As, while it's dilute and in equilibrium with the perfect crystal. A strongly bound one soon fills its sites, and then gains less.", "easiest_direction_less_the_perfect_crystal_eV": {"r²SCAN": -2.66, "PBEsol": -3.01, "RPBE": -2.56}, "agreement": "The methods agree on the sign. In r²SCAN, PBEsol and RPBE that flux has a lower activation energy along the boundary. They span 0.45 eV, or 15% of the largest."}, "log10_rates": {"about": "The common logarithm of (kT/h) exp(−E/kT), per second, with that activation energy as E. The prefactor is assumed, and entropies and correlation are left out, so it may be off by a few powers of ten.", "at_100_C": {"easiest direction": {"r²SCAN": -15.3, "PBEsol": -15.9, "RPBE": -12.6, "spread": 3.3}, "perfect crystal": {"r²SCAN": -27.4, "PBEsol": -33.4, "RPBE": -26.0, "spread": 7.4}}, "at_400_C": {"easiest direction": {"r²SCAN": -2.5, "PBEsol": -2.8, "RPBE": -1.0, "spread": 1.8}, "perfect crystal": {"r²SCAN": -9.2, "PBEsol": -12.5, "RPBE": -8.4, "spread": 4.1}}}}, "structures": {"of": "As as an interstitial, or on a site beside an interstitial Ir atom, at the boundary, relaxed in r²SCAN", "cell_A": [[9.6125, 4.2988, 0.0], [0.0, 8.5976, 0.0], [0.0, 0.0, 26.6006]], "boundary_at_z_A": 13.3, "symbols": "Ir Ir Ir Ir Ir Ir Ir Ir Ir Ir Ir Ir Ir Ir Ir Ir Ir Ir Ir Ir Ir Ir Ir Ir Ir Ir Ir Ir Ir Ir Ir Ir Ir Ir Ir Ir Ir Ir Ir Ir Ir Ir Ir Ir Ir Ir Ir Ir Ir Ir Ir Ir Ir Ir Ir Ir Ir Ir Ir Ir Ir Ir Ir Ir Ir Ir Ir Ir Ir Ir Ir Ir Ir Ir Ir Ir Ir Ir Ir Ir Ir Ir Ir Ir Ir Ir Ir Ir Ir Ir Ir Ir Ir Ir Ir Ir Ir Ir Ir Ir Ir Ir Ir Ir Ir Ir Ir Ir Ir Ir Ir Ir Ir Ir Ir Ir Ir Ir Ir Ir Ir Ir Ir Ir Ir Ir Ir Ir Ir Ir Ir Ir Ir Ir Ir Ir Ir Ir Ir Ir Ir Ir Ir Ir Ir Ir Ir Ir Ir Ir As", "lowest_form_A": [[3.84, 0.48, 1.17], [3.84, 3.02, 1.84], [3.84, 3.0, 24.7], [3.84, 0.45, 25.37], [1.92, 2.21, 26.58], [5.77, 4.78, 1.17], [5.77, 7.32, 1.84], [5.77, 7.3, 24.7], [5.77, 4.75, 25.37], [3.84, 6.51, 26.58], [7.69, 9.08, 1.17], [7.69, 11.62, 1.84], [7.69, 11.59, 24.7], [7.69, 9.05, 25.37], [5.77, 10.81, 26.58], [9.61, 4.78, 1.17], [9.61, 7.32, 1.84], [9.61, 7.3, 24.7], [9.61, 4.75, 25.37], [7.69, 6.51, 26.58], [11.54, 9.08, 1.17], [11.54, 11.62, 1.84], [11.54, 11.59, 24.7], [11.54, 9.05, 25.37], [9.61, 10.81, 26.58], [1.92, 1.3, 2.74], [1.92, 3.86, 3.63], [3.84, 2.16, 4.44], [1.92, 0.44, 5.3], [1.92, 3.01, 6.21], [3.84, 1.3, 6.98], [3.84, 3.89, 7.88], [1.92, 2.16, 8.76], [3.84, 0.46, 9.57], [3.84, 3.0, 10.43], [1.91, 1.28, 11.36], [1.81, 3.81, 12.03], [3.85, 2.02, 13.29], [1.91, 1.25, 15.19], [3.85, 2.97, 16.11], [3.85, 0.43, 16.97], [1.92, 2.13, 17.79], [3.85, 3.86, 18.66], [3.84, 1.28, 19.56], [1.92, 2.98, 20.33], [1.92, 0.41, 21.24], [3.85, 2.13, 22.1], [1.92, 3.83, 22.91], [1.92, 1.28, 23.8], [3.84, 5.6, 2.74], [3.84, 8.16, 3.63], [5.77, 6.45, 4.43], [3.84, 4.73, 5.3], [3.84, 7.32, 6.18], [5.77, 5.61, 6.98], [5.76, 8.19, 7.88], [3.84, 6.47, 8.71], [5.77, 4.76, 9.55], [5.77, 7.33, 10.45], [3.84, 5.64, 11.25], [3.84, 8.16, 12.06], [5.9, 6.51, 13.26], [3.85, 8.13, 14.48], [3.84, 5.61, 15.3], [5.77, 7.3, 16.09], [5.77, 4.73, 16.99], [3.84, 6.44, 17.83], [5.77, 8.16, 18.66], [5.76, 5.58, 19.56], [3.85, 7.29, 20.36], [3.84, 4.7, 21.24], [5.77, 6.43, 22.11], [3.84, 8.13, 22.91], [3.84, 5.57, 23.8], [5.77, 9.9, 2.74], [5.77, 12.45, 3.63], [7.69, 10.75, 4.44], [5.77, 9.03, 5.3], [5.77, 11.61, 6.2], [7.69, 9.91, 6.99], [7.69, 12.48, 7.88], [5.77, 10.76, 8.76], [7.68, 9.06, 9.57], [7.72, 11.61, 10.42], [5.78, 9.88, 11.36], [5.88, 12.41, 12.03], [7.68, 10.68, 13.27], [5.87, 12.37, 14.52], [5.78, 9.85, 15.19], [7.72, 11.58, 16.12], [7.69, 9.03, 16.97], [5.77, 10.73, 17.78], [7.69, 12.46, 18.66], [7.69, 9.88, 19.55], [5.77, 11.58, 20.34], [5.77, 9.0, 21.24], [7.69, 10.73, 22.1], [5.77, 12.43, 22.91], [5.77, 9.87, 23.8], [7.69, 5.6, 2.74], [7.69, 8.16, 3.63], [9.61, 6.46, 4.44], [7.69, 4.73, 5.31], [7.69, 7.31, 6.2], [9.61, 5.61, 6.99], [9.61, 8.19, 7.88], [7.68, 6.46, 8.74], [9.62, 4.76, 9.57], [9.58, 7.31, 10.42], [7.71, 5.6, 11.36], [7.7, 8.14, 12.05], [9.62, 6.38, 13.27], [7.7, 8.11, 14.49], [7.71, 5.57, 15.18], [9.59, 7.28, 16.12], [9.61, 4.73, 16.97], [7.68, 6.43, 17.8], [9.61, 8.16, 18.66], [9.61, 5.58, 19.55], [7.69, 7.28, 20.34], [7.69, 4.7, 21.24], [9.61, 6.43, 22.1], [7.69, 8.13, 22.91], [7.69, 5.57, 23.8], [9.61, 9.9, 2.74], [9.61, 12.45, 3.63], [11.54, 10.75, 4.43], [9.61, 9.03, 5.31], [9.62, 11.61, 6.2], [11.54, 9.91, 6.98], [11.54, 12.49, 7.88], [9.62, 10.76, 8.74], [11.53, 9.06, 9.55], [11.54, 11.63, 10.45], [9.59, 9.9, 11.36], [9.6, 12.44, 12.05], [11.41, 10.8, 13.26], [9.6, 12.41, 14.49], [9.6, 9.87, 15.18], [11.54, 11.6, 16.09], [11.53, 9.03, 16.99], [9.62, 10.73, 17.8], [11.54, 12.46, 18.66], [11.54, 9.88, 19.56], [9.62, 11.58, 20.34], [9.61, 9.0, 21.24], [11.54, 10.73, 22.11], [9.61, 12.43, 22.91], [9.61, 9.87, 23.8], [1.82, 3.77, 14.52], [3.84, 4.5, 13.26]], "top_of_the_easiest_route_A": [[3.84, 0.48, 1.17], [3.84, 3.02, 1.84], [3.84, 3.0, 24.7], [3.84, 0.45, 25.37], [1.92, 2.21, 26.58], [5.77, 4.78, 1.17], [5.77, 7.32, 1.84], [5.77, 7.3, 24.7], [5.77, 4.75, 25.37], [3.84, 6.51, 26.58], [7.69, 9.08, 1.17], [7.69, 11.62, 1.84], [7.69, 11.59, 24.7], [7.69, 9.05, 25.37], [5.77, 10.81, 26.58], [9.61, 4.78, 1.17], [9.61, 7.32, 1.84], [9.61, 7.3, 24.7], [9.61, 4.75, 25.37], [7.69, 6.51, 26.58], [11.54, 9.08, 1.17], [11.54, 11.62, 1.84], [11.54, 11.59, 24.7], [11.54, 9.05, 25.37], [9.61, 10.81, 26.58], [1.92, 1.3, 2.74], [1.92, 3.86, 3.63], [3.85, 2.16, 4.43], [1.92, 0.44, 5.31], [1.92, 3.03, 6.2], [3.84, 1.31, 6.98], [3.84, 3.89, 7.89], [1.92, 2.18, 8.75], [3.85, 0.48, 9.55], [3.85, 3.01, 10.46], [1.92, 1.28, 11.34], [1.92, 3.79, 12.03], [3.9, 2.13, 13.26], [1.92, 1.2, 15.2], [3.86, 2.96, 16.09], [3.85, 0.43, 16.99], [1.92, 2.12, 17.8], [3.84, 3.85, 18.66], [3.84, 1.27, 19.57], [1.92, 2.99, 20.35], [1.92, 0.4, 21.23], [3.85, 2.12, 22.11], [1.92, 3.83, 22.91], [1.92, 1.27, 23.8], [3.84, 5.6, 2.74], [3.85, 8.16, 3.63], [5.77, 6.46, 4.44], [3.84, 4.74, 5.31], [3.84, 7.32, 6.21], [5.76, 5.62, 6.99], [5.77, 8.19, 7.88], [3.82, 6.48, 8.76], [5.76, 4.76, 9.56], [5.79, 7.31, 10.39], [3.89, 5.6, 11.33], [4.1, 8.19, 12.03], [5.76, 6.38, 13.29], [4.06, 8.16, 14.52], [3.86, 5.56, 15.18], [5.79, 7.26, 16.14], [5.77, 4.71, 16.98], [3.83, 6.43, 17.78], [5.77, 8.15, 18.66], [5.76, 5.57, 19.55], [3.84, 7.28, 20.33], [3.84, 4.7, 21.23], [5.77, 6.42, 22.1], [3.85, 8.12, 22.91], [3.84, 5.57, 23.8], [5.77, 9.9, 2.73], [5.77, 12.46, 3.63], [7.69, 10.76, 4.44], [5.77, 9.04, 5.31], [5.76, 11.62, 6.2], [7.7, 9.92, 6.99], [7.68, 12.49, 7.88], [5.75, 10.77, 8.73], [7.69, 9.06, 9.56], [7.66, 11.61, 10.39], [5.82, 9.94, 11.35], [5.77, 12.45, 12.06], [7.69, 10.68, 13.29], [5.77, 12.41, 14.49], [5.81, 9.9, 15.2], [7.67, 11.56, 16.14], [7.69, 9.01, 16.98], [5.76, 10.72, 17.82], [7.69, 12.45, 18.66], [7.7, 9.87, 19.55], [5.76, 11.58, 20.34], [5.77, 9.0, 21.24], [7.69, 10.72, 22.1], [5.77, 12.42, 22.91], [5.77, 9.87, 23.8], [7.69, 5.6, 2.73], [7.69, 8.16, 3.63], [9.61, 6.46, 4.43], [7.69, 4.74, 5.31], [7.69, 7.32, 6.2], [9.62, 5.61, 6.98], [9.62, 8.19, 7.89], [7.7, 6.47, 8.73], [9.61, 4.78, 9.55], [9.61, 7.31, 10.46], [7.63, 5.64, 11.35], [7.68, 8.15, 12.06], [9.55, 6.43, 13.27], [7.68, 8.11, 14.49], [7.64, 5.6, 15.2], [9.6, 7.26, 16.09], [9.6, 4.73, 16.99], [7.7, 6.42, 17.82], [9.62, 8.15, 18.66], [9.62, 5.57, 19.57], [7.69, 7.28, 20.34], [7.69, 4.7, 21.24], [9.61, 6.42, 22.11], [7.69, 8.13, 22.91], [7.69, 5.57, 23.8], [9.61, 9.9, 2.74], [9.61, 12.46, 3.63], [11.54, 10.76, 4.44], [9.61, 9.04, 5.31], [9.61, 11.62, 6.21], [11.53, 9.91, 6.99], [11.53, 12.5, 7.89], [9.64, 10.78, 8.76], [11.53, 9.09, 9.59], [11.53, 11.64, 10.54], [9.57, 9.9, 11.33], [9.36, 12.49, 12.03], [11.54, 12.34, 13.22], [9.4, 12.46, 14.52], [9.59, 9.86, 15.18], [11.54, 11.59, 16.03], [11.53, 9.02, 16.96], [9.63, 10.73, 17.78], [11.54, 12.45, 18.65], [11.53, 9.87, 19.55], [9.61, 11.58, 20.33], [9.61, 9.0, 21.23], [11.54, 10.72, 22.1], [9.61, 12.42, 22.91], [9.61, 9.87, 23.8], [1.92, 3.66, 14.54], [1.92, 5.75, 13.4]]}, "run_times": ["search for forms and paths on the learned potential PET-MAD, 27 runs (107 to 151 atoms): 2 to 3,296 s each on 8 vCPUs (AMD EPYC, Intel Xeon).", "search for forms and paths on the learned potential PET-MAD, 2 runs (149 to 151 atoms): 5,338 to 8,507 s each on 16 vCPUs (AMD EPYC).", "force constants on the learned potential PET-MAD, from which DFT's optimiser starts, 26 runs (149 to 151 atoms): 43 to 194 s each on 8 vCPUs (AMD EPYC, Intel Xeon).", "r²SCAN relaxations of forms, paths and saddles in the DFT code, 31 runs (149 to 151 atoms): 13 to 297 s each on one H100.", "r²SCAN single point, with a search for lower electronic states, in the DFT code, 25 runs (107 to 151 atoms): 45 to 88 s each on one H100.", "PBEsol stresses of the perfect crystal, for its lattice, in the DFT code (1 atoms): 5 s on 16 vCPUs (AMD EPYC).", "PBEsol single point, with a search for lower electronic states, in the DFT code, 8 runs (149 to 151 atoms): 25 to 37 s each on one H100.", "RPBE stresses of the perfect crystal, for its lattice, in the DFT code (1 atoms): 5 s on 16 vCPUs (AMD EPYC).", "RPBE single point, with a search for lower electronic states, in the DFT code, 8 runs (149 to 151 atoms): 26 to 38 s each on one H100.", "r²SCAN single point, with a search for lower electronic states, in the DFT code, 2 runs (108 to 150 atoms): 49 to 64 s each on one H200.", "PBEsol single point, with a search for lower electronic states, in the DFT code (150 atoms): 23 s on one H200.", "RPBE single point, with a search for lower electronic states, in the DFT code (150 atoms): 28 s on one H200.", "r²SCAN relaxations of forms, paths and saddles in the DFT code, 4 runs (107 to 108 atoms): 446 to 1,678 s each on 8 vCPUs (AMD EPYC 9755).", "PBEsol single point, with a search for lower electronic states, in the DFT code, 4 runs (107 to 108 atoms): 218 to 303 s each on 8 vCPUs (AMD EPYC, AMD EPYC 9755).", "RPBE single point, with a search for lower electronic states, in the DFT code, 4 runs (107 to 108 atoms): 258 to 342 s each on 8 vCPUs (AMD EPYC, AMD EPYC 9755)."]}